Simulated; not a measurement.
{"formula": "Y3ReO7", "space_group": "C222_1", "property": "electronic permittivity and Born charges", "method": {"name": "HSE06 perturbation theory, with the ions held, on the structure from r²SCAN, in its magnetic order", "program": "dft", "known_error": "In our tests of HSE06 on 15 magnetic insulators, beside four in which it gave no value or didn't finish, the electronic permittivity was typically 6% from the measured one, and no crystal's mean error was much over 10%, except in two compounds of Eu, whose values were 20 and 51% too high, but no tested crystal had a moment on a 4d or 5d metal."}, "notes": ["The indices and the reflectance, at normal incidence, hold well below the gap and above the vibrations, and the polarisability is by Clausius and Mossotti's relation. A single permittivity is a mean over directions, and the single index and the reflectance follow from the mean electronic permittivity. The principal indices are listed lowest first, and the birefringence is their spread.", "Tensors have x along a and y in the plane of a and b, and a Born tensor is that of the atom at its site's listed position, with a row for each direction of the field. An element's sites are numbered in the structure's order.", "The structure's stability wasn't tested in HSE06.", "The values leave out spin–orbit coupling.", "The remaining notes are on the crystal's structure and ground state.", "The magnetic orders were compared without spin–orbit coupling, which is strong on Re, and can change which is lowest.", "r²SCAN can choose the wrong magnetic order, or give one to a crystal that really has none."], "caution": "Some of these results are doubtful; see the notes after them.", "values": {"electronic_permittivity": 4.34, "refractive_index": 2.08, "principal_refractive_indices": [2.07, 2.083, 2.093], "birefringence": 0.023, "reflectance_below_the_gap": 0.123, "electronic_polarisability_Å3_per_formula_unit": 18.2, "electronic_permittivity_tensor": [[4.34, 0, 0], [0, 4.38, 0], [0, 0, 4.28]], "born_charges_e": [{"site": "Y1", "mean": 3.74, "tensor": [[3.85, 0, 0], [0, 3.33, 0.01], [0, 0.01, 4.02]]}, {"site": "Y2", "mean": 3.99, "tensor": [[3.89, -0.32, -0.25], [-0.04, 4.46, 0.09], [-0.08, -0.07, 3.62]]}, {"site": "Re", "mean": 6.02, "tensor": [[6.51, 0, 0], [0, 6.4, 0.29], [0, 1.06, 5.16]]}, {"site": "O1", "mean": -2.55, "tensor": [[-2.83, 0, 0.17], [0, -2.42, 0], [0.2, 0, -2.41]]}, {"site": "O2", "mean": -2.43, "tensor": [[-1.32, 0, 0.04], [0, -1.8, 0], [0.05, 0, -4.18]]}, {"site": "O3", "mean": -2.6, "tensor": [[-2.79, 0, 0.2], [0, -2.73, 0], [0.14, 0, -2.28]]}, {"site": "O4", "mean": -2.5, "tensor": [[-2.6, 1.45, -0.26], [1.4, -3.05, 0.28], [-0.38, 0.38, -1.86]]}, {"site": "O5", "mean": -2.57, "tensor": [[-2.99, 0.87, 0.1], [0.89, -2.8, -0.15], [0.28, -0.29, -1.91]]}]}, "structure": {"cell": {"a": 7.478, "b": 10.467, "c": 7.395}, "sites": [["Y", "4a", 0.0379, 0, 0], ["Y", "8c", 0.2321, 0.2676, 0.7569], ["Re", "4a", 0.502, 0, 0], ["O", "4b", 0, 0.13, 0.25], ["O", "4b", 0, 0.5727, 0.25], ["O", "4b", 0, 0.8631, 0.25], ["O", "8c", 0.1748, 0.3705, 0.038], ["O", "8c", 0.2029, 0.378, 0.4762]], "relaxed_in": "r²SCAN", "starting_structure": "a calculated one from the Materials Cloud three-dimensional crystals database, as copied in the data set Massive Atomic Diversity"}, "ground_state": {"method": "r²SCAN", "program": "dft", "energy_above_hull_meV_per_atom": 24, "magnetic_order": "antiferromagnetic"}, "notes_on_the_results": {"notes": ["Where the gap without exact exchange is narrow or closed, as it is here, HSE06's electronic permittivity can be far off.", "The remaining notes are on the crystal's structure and ground state.", "Without a U, the gap in r²SCAN of a compound with moments on an open d shell can be several times too narrow."]}, "run_times": {"this_property": ["HSE06 single point (22 atoms, 32 k-points, spin-polarised): 95 s on 16 vCPUs (Intel Xeon).", "HSE06 DFPT permittivity and Born charges with their ground state (22 atoms, 32 k-points, further k-points of its own for the field's response, spin-polarised): 17 min on 32 vCPUs (Intel Xeon).", "Together these used 9.5 vCPU-hours."]}}